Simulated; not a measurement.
{"formula": "C4H8ClF2NO2", "space_group": "P2_1/c", "property": "spin–orbit splittings at the band edges", "method": {"name": "r²SCAN with spin–orbit coupling", "program": "dft", "known_error": "In our tests on 11 semiconductors with no atom heavier than tellurium, r²SCAN's split-off energies were typically 5% under the measured ones (in Carrier and Wei, arXiv:cond-mat/0403409), while its gaps are usually too narrow, and its spin splittings have had only one test against measurement (Sakano et al., arXiv:1205.3005)."}, "notes": ["The bands, and so the gap, were made self-consistent with spin–orbit coupling, with no atom moved.", "The crystal has an inversion, which with time reversal keeps every level twofold, so no band's spins are split.", "Coordinates of k are in the reciprocal axes of the conventional cell.", "The remaining notes are on the crystal's structure and ground state.", "In a crystal of molecules, the gap in r²SCAN+rVV10 was typically 35 to 45% narrower than by G₀W₀ in our tests."], "values": {"r²SCAN_gap_without_the_coupling_eV": 5.15, "r²SCAN_gap_with_the_coupling_eV": 5.13, "valence_top_at": "Γ", "conduction_bottom_at": "zone-boundary point k = (0.5, 0, 0)", "valence_spin_splitting_meV": 0, "valence_spin_splitting_coefficient_α_eV_Å": 0, "conduction_spin_splitting_meV": 0, "conduction_spin_splitting_coefficient_α_eV_Å": 0}, "structure": {"cell": {"a": 4.658, "b": 15.775, "c": 8.844, "beta": 96.97}, "sites": [["C", "4e", 0.062, 0.1404, 0.0571], ["C", "4e", 0.172, 0.1942, 0.9358], ["C", "4e", 0.2895, 0.0941, 0.1612], ["C", "4e", 0.3232, 0.1458, 0.8218], ["H", "4e", -0.0133, 0.2275, 0.875], ["H", "4e", 0.0126, -0.0019, 0.2238], ["H", "4e", 0.0459, 0.0779, 0.3465], ["H", "4e", 0.314, 0.0095, 0.3428], ["H", "4e", 0.317, 0.243, 0.9886], ["H", "4e", 0.4111, 0.0523, 0.0949], ["H", "4e", 0.4353, 0.1398, 0.2224], ["H", "4e", 0.4365, 0.664, 0.8368], ["O", "4e", 0.3104, 0.0691, 0.803], ["O", "4e", 0.4743, 0.1968, 0.7442], ["N", "4e", 0.1579, 0.0423, 0.2739], ["Cl", "4e", 0.268, 0.6134, 0.0045], ["F", "4e", 0.0939, 0.6911, 0.3561], ["F", "4e", 0.1387, 0.5827, 0.5098]], "relaxed_in": "r²SCAN+rVV10", "starting_structure": "a measured one from the Crystallography Open Database"}, "ground_state": {"method": "r²SCAN+rVV10", "program": "dft", "energy_above_hull_meV_per_atom": 147, "magnetic_order": "none"}, "notes_on_the_results": {"notes": ["Without the coupling, neither edge is a threefold level that lies clear of the other bands, so no split-off energy is given.", "The remaining notes are on the crystal's structure and ground state.", "Its volume ends 5% smaller than in the measured structure from which it began. The calculation leaves out thermal and zero-point expansion."]}, "run_times": {"this_property": ["r²SCAN single point, 2 runs (72 atoms): 5 s (16 k-points) and 37 s (64 k-points) on 16 vCPUs.", "r²SCAN single point with band energies, 2 runs (72 atoms, 16 k-points): 8 s (bands at 21 k-points) and 32 s (bands at 54 k-points) on 16 vCPUs.", "r²SCAN+SOC single point with band energies (72 atoms, 16 k-points, with a search for the band edges over many further k-points): 59 s on 16 vCPUs (Intel Xeon).", "Together these used 38 vCPU-minutes."]}}